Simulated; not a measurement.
{"formula": "CsCd2F6", "space_group": "P-31m", "property": "band gap", "method": {"name": "HSE06, without phonons or spin–orbit coupling", "program": "The DFT code, with its own PAW data", "known_error": "We have no test on such magnets, and in our tests on 44 magnetic insulators of 3d metals HSE06 missed the measured gap by 0.7 eV on average."}, "notes": ["The remaining notes are on the crystal's structure and ground state.", "r²SCAN can give a metal moments that are too large, or that the real one lacks, and can choose the wrong order."], "caution": "The crystal's structure or ground state is in some doubt; see the notes after the results.", "structure": {"cell": {"a": 5.907, "c": 6.308}, "sites": [["Cs", "1a", 0, 0, 0], ["Cd", "2d", "1/3", "2/3", 0.5], ["F", "6k", 0.3908, 0, 0.3108]], "relaxed_in": "r²SCAN", "starting_structure": "a calculated one from the Alexandria database"}, "values": {"band_gap_eV": 0.21, "gap_type": null, "least_direct_gap_eV": null, "sizes_of_the_largest_moments_within_atomic_spheres_μB": {"F": 0.21, "Cd": 0.1}}, "ground_state": {"method": "r²SCAN", "program": "dft", "energy_above_hull_meV_per_atom": 93, "band_gap_eV": 0.0, "magnetic_order": "ferromagnetic", "kind_of_order_is_decided_in_this_method": false}, "notes_on_the_results": {"notes": ["By itself the majority spin has a gap of 6.79 eV, and the minority spin one of 0.21.", "The band edges were sought over the whole zone, but the least direct gap wasn't.", "HSE06's state is the lowest that the DFT code found in a search among other orbitals, spin states and valences, in the ground state's cell and magnetic order.", "It lies 2.3 meV per atom below the state that HSE06 reaches without a search, which has no gap.", "Its electrons have less symmetry than the structure, which wasn't relaxed in that state.", "A distortion would probably widen the gap.", "The search can miss a lower state, and doesn't try orders of the charges or orbitals that need a larger cell.", "The gap is from a k-mesh of 96 points, and changes by under 1% on one of 288.", "The remaining notes are on the crystal's structure and ground state.", "The magnetic order is undecided, since a rougher run with opposed spins, which are slight within the atomic spheres, ended near or below parallel spins and wasn't followed up.", "The crystal's carriers and moments are those of holes in its anions' p bands. A functional without exact exchange spreads such holes too far, and so can a hybrid on the same symmetric structure. A real crystal would probably trap them, on single anions or in bonds between two, and not be a magnetic metal."]}, "run_times": {"this_property": ["HSE06 single point (9 atoms, 96 k-points, spin-polarised): 1.8 min on 16 vCPUs (Intel Xeon).", "HSE06 search for a lower state of the electrons (9 atoms, 96 k-points, spin-polarised): 6.0 min on 16 vCPUs (Intel Xeon).", "HSE06 single point with a search for the band edges (9 atoms, 96 k-points, spin-polarised): 28 s on 16 vCPUs (Intel Xeon).", "HSE06 single point with a search for the band edges, on a denser k-mesh (9 atoms, 288 k-points, spin-polarised): 2.6 min on 16 vCPUs (Intel Xeon).", "Together these used 2.9 vCPU-hours."]}}